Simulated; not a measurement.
{"formula": "K2CuNbS4", "space_group": "Fddd", "property": "Bader charges", "method": {"name": "r²SCAN+rVV10, with Bader's analysis of the density", "program": "our DFT code", "known_error": "In our tests on over 100 crystals, our DFT code's and VASP's mean charges of an element differed by 0.01 e in the median, and by about 0.3 e at most, in perchlorates, where our DFT code's match a calculation with all the electrons."}, "notes": ["A Bader charge is not an oxidation state: in a salt it's usually smaller, and in an alloy it also counts how the atoms share the space.", "Our own script averages the atoms' charges, and gives any maximum of the density on a bond between two like atoms of a non-metal or metalloid to those atoms.", "The remaining notes are on the crystal's structure and ground state.", "A crystal with this formula and space group has been made, but this one began from another, predicted structure, and needn't have the same arrangement of atoms.", "r²SCAN+rVV10 puts Cu's and Ag's filled d levels too high, so such a compound's gap is typically 0.6 to 1.1 eV too narrow, and can close."], "values": {"mean_charges_e": {"K": 0.85, "Cu": 0.44, "Nb": 1.84, "S": -0.99}, "mean_basin_volumes_Å3": {"K": 22.2, "Cu": 13.6, "Nb": 14.1, "S": 33.1}}, "structure": {"origin_choice": 2, "cell": {"a": 5.49, "b": 13.035, "c": 22.841}, "sites": [["K", "16g", 0.125, 0.125, 0.3029], ["Cu", "8a", 0.125, 0.125, 0.125], ["Nb", "8b", 0.125, 0.125, 0.625], ["S", "32h", 0.1237, 0.273, 0.8192]], "relaxed_in": "r²SCAN+rVV10", "starting_structure": "a calculated one from the Alexandria database"}, "ground_state": {"method": "r²SCAN+rVV10", "program": "our DFT code", "energy_above_hull_meV_per_atom": 7, "magnetic_order": "none"}, "notes_on_the_results": {"notes": ["The remaining notes are on the crystal's structure and ground state.", "The crystal lies 7 meV per atom above another structure of this formula, a measured one (COD 8103944) in space group Fddd too but with its atoms arranged differently."]}, "run_times": {"this_property": ["Our DFT code, r²SCAN+rVV10 single point with Bader charges (16 atoms, 160 k-points): 24 s on 16 vCPUs (Intel Xeon)."]}}